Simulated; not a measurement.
{"formula": "Ba2HoO3Cl", "space_group": "P4/nmm", "property": "relaxed structure and formation energy", "method": {"name": "r²SCAN", "program": "our DFT code", "known_error": "On compounds of trivalent lanthanides with 4f in the core in our tests, it missed measured volumes by 1.5% and five formation enthalpies by 0.1 eV per atom on average. Its competing phases and elements may have used any of our builds. Put on one zero, their energies agreed within 0.13 meV per atom in nine of ten, but about one magnetic run in fifty ended in another state."}, "notes": ["A learned potential took the relaxation's first steps, and DFT finished it. No distortion of lower symmetry was looked for, except any that an order of spins or orbitals brings, so the crystal may be unstable against one.", "The hull is built from a list of measured and predicted phases of these elements, in the same method. Most of those were relaxed by a learned potential and then loosely by DFT, which in a few left the potential's cell as it was.", "A label such as Ba1 counts that element's sites, in the structure's order.", "Our list of phases has no other structure of this formula, so none was compared.", "Ho is calculated as trivalent, with its 4f electrons held in the core, so their moment and levels are left out. Its PAW file is pslibrary's, regenerated with an added f projector that was set by agreement with VASP.", "Holding 4f in the core leaves false steps in formation energy from one lanthanide to the next. In our tests against measurement, and relative to La₂O₃, the sesquioxides in plain r²SCAN are bound too weakly by 0.4 eV for each Pr, 0.25 for Nd and 0.1 for Sm, and too strongly by up to 0.1 for Tb to Er and 0.2 for Tm. Gd's and Lu's, with 4f in the valence, are 0.15 and 0.2 too weak on that scale. The steps are smaller in alloys. The energy above the hull mostly cancels these steps. A frozen 4f shell overstates the lanthanides' contraction. In our r²SCAN tests against measured cells, insulators' volumes were typically 2% too large with Pr or Nd and 1 to 2% too small with Dy to Tm, against 0.5% too large with Y, La or Lu.", "The gap in r²SCAN is usually too narrow, but the 4f levels that are left out, above all Pr's and Tb's, can really lie inside a wide gap, and make the real one narrower still."], "values": {"formation_energy_eV_per_atom": -3.289, "energy_above_hull_meV_per_atom": 0, "band_gap_eV": 3.85, "gap_is_direct": true, "least_direct_gap_eV": 3.85, "density_g_per_cm3": 6.11, "volume_Å3_per_atom": 20.31, "magnetic_order_without_4f_moments": "none", "dimensions_of_bonding": 3, "is_polar": false, "nearest_neighbours_Å": {"Ho–O": 2.13, "Ba–O": 2.51, "Ho–Cl": 3.06}, "neighbours": {"Ba1": "9 O (1 at 2.51, 4 at 3.08 and 4 at 3.11 Å)", "Ba2": "4 O at 2.75 Å and 5 Cl (4 at 3.27 and 1 at 3.32 Å)", "Ho": "5 O (1 at 2.13 and 4 at 2.22 Å) and 1 Cl at 3.06 Å [HoO₅Cl octahedron, uneven bonds, angles 81 to 99°]", "O1": "1 Ho at 2.13 Å and 5 Ba (1 at 2.51 and 4 at 3.11 Å)", "O2": "2 Ho at 2.22 Å (162° apart) and 4 Ba (2 at 2.75 and 2 at 3.08 Å)", "Cl": "1 Ho at 3.06 Å and 5 Ba (4 at 3.27 and 1 at 3.32 Å)"}, "shortest_distances_of_other_pairs_Å": {"Ba–Ho": 3.59, "Ba–Ba": 3.82}, "lowest_mixture_of_other_formulas": [{"formula": "Ba3Ho2O5Cl2", "space_group": "I4/mmm", "share_of_atoms": 0.857, "formation_energy_eV_per_atom": -3.359, "structure_is_from": "OQMD"}, {"formula": "BaO", "space_group": "Fm-3m", "share_of_atoms": 0.143, "formation_energy_eV_per_atom": -2.759, "structure_is_from": "the Materials Project"}], "energy_above_that_mixture_meV_per_atom": -15}, "structure": {"origin_choice": 2, "cell": {"a": 4.379, "c": 14.833}, "sites": [["Ba", "2c", 0.25, 0.25, 0.0951], ["Ba", "2c", 0.25, 0.25, 0.3525], ["Ho", "2c", 0.25, 0.25, 0.7823], ["O", "2c", 0.25, 0.25, 0.9258], ["O", "4f", 0.75, 0.25, 0.2407], ["Cl", "2c", 0.25, 0.25, 0.5761]], "relaxed_in": "r²SCAN", "before_relaxation": {"source": "a guess, made by putting other elements into another crystal's structure, and relaxing or resizing it with learned potentials", "space_group": "P4/nmm", "origin_choice": 2, "cell": {"a": 4.396, "c": 14.865}, "sites": [["Ba", "2c", 0.25, 0.25, 0.0955], ["Ba", "2c", 0.25, 0.25, 0.3536], ["Ho", "2c", 0.25, 0.25, 0.7816], ["O", "2c", 0.25, 0.25, 0.9246], ["O", "4f", 0.75, 0.25, 0.2416], ["Cl", "2c", 0.25, 0.25, 0.5756]]}}, "notes_on_the_results": {"notes": ["Through its 9 O, Ba1 shares faces with 5 Ba and 4 Ho, edges with 4 Ba, and corners with 8 Ba and 1 Ho. Through its 4 O and 5 Cl, Ba2 shares faces with 5 Ba and 4 Ho, edges with 4 Ba, and corners with 8 Ba and 1 Ho. Through its 5 O and 1 Cl, Ho shares faces with 8 Ba, and corners with 2 Ba and 4 Ho (Ho–O–Ho 162°).", "The formation energy is relative to bcc Ba, hcp Ho (taken without spin, though weak 5d moments would lower that metal by about 20 meV per atom in r²SCAN with 4f frozen), O₂ molecules and Cl₂ molecules.", "The relaxed crystal is itself among the listed phases, one built by analogy with a form of Ba₂YO₃Cl.", "No moments survive from a start with parallel spins.", "The band gap is direct, at Γ."]}, "run_times": {"relaxation_and_ground_state": ["The learned potential PET-OMat, first guess at the structure, which DFT may not use (14 atoms): 8 s on 4 vCPUs (AMD EPYC).", "Our DFT code, r²SCAN single point, 2 runs (14 atoms): 13 s (32 k-points, spin-polarised) and 26 s (144 k-points) on 4 vCPUs (Intel Xeon).", "Our DFT code, r²SCAN relaxation (14 atoms, 32 k-points, 7 steps): 17 s on 4 vCPUs (Intel Xeon).", "Our DFT code, r²SCAN single point with band energies, 2 runs (14 atoms, 32 k-points): 8 s (bands at 3 k-points) and 22 s (bands at 42 k-points) on 4 vCPUs (Intel Xeon).", "Together these used 6.3 vCPU-minutes."]}}